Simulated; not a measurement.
{"formula": "AgIn5Te8", "space_group": "F-43m", "property": "electric field gradients and quadrupole couplings", "method": {"name": "r²SCAN+rVV10", "program": "dft", "known_error": "In our tests on 74 crystals, 83 quadrupole couplings of various elements lay typically 10% from the measured ones, and within 25% four times in five, though small ones can be far off."}, "notes": ["The gradients are for atoms at rest. Vzz is the tensor's principal value of largest size. A coupling is the size of eQVzz/h, for the isotope's tabulated quadrupole moment Q (Stone, IAEA, INDC(NDS)-0833, 2021). A site's number counts its element's sites in the structure's order.", "Spin–orbit coupling is left out, which can move the gradients at and beside In and Te. In our tests it moved some heavy elements' by next to nothing, and Bi's in Bi₂Se₃ by over half.", "The remaining notes are on the crystal's structure and ground state.", "r²SCAN+rVV10 puts Cu's and Ag's filled d levels too high, so such a compound's gap is typically 0.6 to 1.1 eV too narrow, and can close."], "caution": "Some of these results are doubtful; see the notes after them.", "structure": {"cell": {"a": 12.227}, "sites": [["Ag", "4a", 0, 0, 0], ["In", "4c", 0.25, 0.25, 0.25], ["In", "16e", 0.6319, 0.6319, 0.6319], ["Te", "16e", 0.3843, 0.3843, 0.3843], ["Te", "16e", 0.87, 0.87, 0.87]], "relaxed_in": "r²SCAN+rVV10", "starting_structure": "a calculated one from the Alexandria database"}, "values": {"sites": {"Ag": {"Vzz_1e21_V_per_m2": 0.0}, "In1": {"Vzz_1e21_V_per_m2": 0.0}, "In2": {"Vzz_1e21_V_per_m2": 0.67, "asymmetry": 0.0, "Vzz_axis": "along ⟨111⟩", "isotope": "115In", "quadrupole_coupling_size_MHz": 12.6, "highest_NQR_line_MHz": 2.1}, "Te1": {"Vzz_1e21_V_per_m2": 26.3, "asymmetry": 0.0}, "Te2": {"Vzz_1e21_V_per_m2": -1.66, "asymmetry": 0.0}}}, "ground_state": {"method": "r²SCAN+rVV10", "program": "dft", "energy_above_hull_meV_per_atom": 62, "magnetic_order": "none"}, "notes_on_the_results": {"notes": ["By Löwdin's projections, In2's p orbital along the axis of Vzz holds 0.58 electrons, and the two across it 0.60 each on average. These counts move charge from anions to cations, so they compare only between sites with like neighbours, and to about 0.03 electron. In our tests an imbalance of under 0.2 electron followed the gradient poorly.", "At Te1 and Te2, a coarser mesh of k-points may change the gradient by up to a quarter, or by 0.04 × 10²¹ V/m² where it is small.", "The remaining notes are on the crystal's structure and ground state.", "The crystal lies 62 meV per atom above another structure of this formula, one from the Materials Project in space group C2.", "Another structure of this formula, one from the Materials Project in space group P-42m, lies 58 meV per atom below the crystal.", "Spin–orbit coupling takes the ground state's density of states at the Fermi level from 0.04 to 0.00 per eV per atom."]}, "run_times": {"this_property": ["r²SCAN+rVV10 single point with electric field gradients (14 atoms, 432 k-points): 15 s on 16 vCPUs (Intel Xeon).", "r²SCAN+rVV10 single point with electric field gradients (14 atoms, 6×6×6 k-mesh): 63 s on 4 vCPUs (Intel Xeon).", "r²SCAN+rVV10 single point (14 atoms, 6×6×6 k-mesh): 86 s on 4 vCPUs (Intel Xeon).", "Together these used 14 vCPU-minutes."]}}